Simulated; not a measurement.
{"formula": "In2Te3", "space_group": "Imm2", "property": "relaxed structure and ground state", "method": {"name": "optB88-vdW", "program": "VASP 6.6.1", "in_general": "The crystal is relaxed with density functional theory in VASP, a plane-wave PAW code, using optB88-vdW, a nonlocal van der Waals functional, with spin. DFT starts from a learned potential's guess (PET-MAD or PET-OMat) where that lies near the starting structure, and from the starting structure too where the guess goes far. A few collinear magnetic orders are tried wherever a moment survives, and the relaxation keeps the starting symmetry unless such an order lowers it. All this is at 0 K, for perfectly ordered crystals, without zero-point energy, spin–orbit coupling or a Hubbard U. VASP gives the energies, forces and stresses, and our own optimiser moves the atoms and the cell, with the stress corrected for the finite cutoff.", "caveats": ["The real crystal is zinc blende with a third of its In sites empty, at random or in a large superstructure. This is a small ordered model of it, in Imm2."]}, "structure": {"cell": {"a": 4.427, "b": 13.287, "c": 6.273}, "sites": [["In", "4d", 0, 0.1601, 0], ["Te", "2a", 0, 0, 0.2845], ["Te", "4d", 0, 0.3531, 0.2043]], "relaxed_in": "optB88-vdW", "starting_structure": "a calculated one from the Materials Project", "before_relaxation": {"space_group": "Imm2", "cell": {"a": 4.474, "b": 13.414, "c": 6.449}, "sites": [["In", "4d", 0, 0.1613, 0], ["Te", "2a", 0, 0, 0.2669], ["Te", "4d", 0, 0.3476, 0.2166]]}}, "values": {"volume_Å3_per_atom": 36.9, "density_g_per_cm3": 5.51, "formation_energy_eV_per_atom": -0.283, "band_gap_eV": 0.0, "magnetic_order": "none"}, "notes_on_the_results": {"notes": ["Relaxed In₂Te₃: space group Imm2, 5 atoms in the primitive cell, 36.90 Å³ per atom, 5.51 g/cm³", "Neighbours: In has 4 Te (1 at 2.78, 1 at 2.87 and 2 at 2.89 Å) [InTe₄ tetrahedron, angles 100 to 113°]. Te1 has 2 In at 2.78 Å (100° apart). Te2 has 3 In (1 at 2.87 and 2 at 2.89 Å).", "Formation energy: −0.283 eV per atom, from tetragonal In (space group I4/mmm) and trigonal Te (space group P3_121).", "Magnetism: no moments survive from a start with parallel spins.", "Band gap (optB88-vdW): none, or under 0.05 eV, as the valence and conduction bands touch or nearly do. They are at most 0.01 eV apart, and the search goes no further. The density of states at the Fermi level, averaged over about 0.1 eV, is under 0.02 per eV per atom."]}, "run_times": {"this_calculation": ["The learned potential PET-MAD, first guess at the structure, which DFT may not use (5 atoms): 16 s on 4 vCPUs (AMD EPYC).", "VASP, optB88-vdW single point (5 atoms, 24 k-points, spin-polarised, light settings): 33 s on 16 vCPUs (AMD EPYC).", "The learned potential PET-OMat, finite-difference Hessian to precondition DFT's relaxation, 2 runs (5 atoms): 8 to 11 s each on 4 vCPUs.", "VASP, optB88-vdW relaxation, 2 runs (5 atoms): 2.8 min (120 k-points, 4 steps) and 3.1 min (243 k-points, 3 steps) on 16 vCPUs.", "VASP, optB88-vdW single point with band energies (5 atoms, 243 k-points, bands at 515 k-points): 4.8 min on 16 vCPUs (AMD EPYC).", "Together these used 3.0 vCPU-hours."]}}